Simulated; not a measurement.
{"formula": "TmAgHfS4", "space_group": "Imma", "property": "orbital make-up of the electronic states", "method": {"name": "r²SCAN, with Löwdin's projections of the states", "program": "our DFT code", "known_error": "In our tests on 61 crystals, our DFT code and VASP agreed within 0.05 eV on a centre and 1 point on a share nine times in ten, but another choice of orbitals often changes a share by 10 to 60% of itself, and typically moves a centre by 0.1 eV, or by 0.3 for an early metal's d and 0.7 for a metal's p."}, "notes": ["Our DFT code projects the states on free atoms' orbitals, made orthogonal by Löwdin's method, and our own script averages over energy, so counts and shares are approximate.", "A shell's centre is the mean energy of the middle 80% of its filled states, over all its element's atoms, and its marks are the means around their 10% and 90% points. Its count includes its share of the bonds, so a formally empty shell has one too.", "The shares of the highest filled and the lowest empty state are means over any states that are degenerate with them. Those within 0.3 eV can differ, since a flatter band nearby can outweigh that state.", "The rest of the states lies in shells that aren't named, such as most elements' outer s, or in no orbital, as between the atoms. Most metals' empty p shells aren't projected on, so their neighbours' counts and shares take in part of that weight.", "The d shell of Tm is wide enough to take in part of the neighbours' states, so its weight in the filled states can be too high.", "These states are calculated without spin–orbit coupling, which would split Hf 5d.", "The remaining notes are on the crystal's structure and ground state.", "Tm is calculated as trivalent, with its 4f electrons held in the core, so their moment and levels are left out. Its PAW file is pslibrary's, regenerated with an added f projector that was set by agreement with VASP.", "Tm's empty 4f level may really lie below the conduction band, and narrow the gap.", "r²SCAN puts Cu's and Ag's filled d levels too high, so such a compound's gap is typically 0.6 to 1.1 eV too narrow, and can close.", "The ground state's values with spin–orbit coupling are our DFT code's without it, plus the changes that VASP finds in r²SCAN, since our DFT code can't add it with our PAW files that hold 4f electrons in the core."], "values": {"filled_shells": {"Ag 4d": {"electrons_per_atom": 9.8, "centre_eV": -2.98, "lower_mark_eV": -4.3, "upper_mark_eV": -1.2}, "Tm 5d": {"electrons_per_atom": 1.8, "centre_eV": null, "lower_mark_eV": null, "upper_mark_eV": -1.3}, "Hf 5d": {"electrons_per_atom": 2.5, "centre_eV": null, "lower_mark_eV": null, "upper_mark_eV": -1.6}, "S 3p": {"electrons_per_atom": 4.7, "centre_eV": -2.78, "lower_mark_eV": -4.5, "upper_mark_eV": -1.0}}, "shares_within_0.3_eV_of_the_valence_band_top_percent": {"S 3p": 75, "Ag 4d": 20, "Hf 5d": 2, "Tm 5d": 1, "the rest": 3}, "shares_within_0.3_eV_of_the_conduction_band_bottom_percent": {"Hf 5d": 64, "S 3p": 9, "Tm 5d": 8, "Ag 4d": 1, "the rest": 17}, "shares_of_the_highest_filled_state_percent": {"S 3p": 78, "Ag 4d": 20, "the rest": 2}, "shares_of_the_lowest_empty_state_percent": {"Hf 5d": 62, "Tm 5d": 9, "S 3p": 5, "Ag 4d": 1, "the rest": 23}}, "structure": {"cell": {"a": 7.559, "b": 7.806, "c": 10.913}, "sites": [["Ag", "4e", 0, 0.25, 0.6275], ["Tm", "4a", 0, 0, 0], ["Hf", "4c", 0.25, 0.25, 0.25], ["S", "8h", 0, 0.0259, 0.2473], ["S", "8i", 0.2403, 0.25, 0.0179]], "relaxed_in": "r²SCAN", "starting_structure": "a calculated one from the Alexandria database"}, "ground_state": {"method": "r²SCAN", "program": "our DFT code", "energy_above_hull_meV_per_atom": 0, "magnetic_order_without_4f_moments": "none"}, "notes_on_the_results": {"notes": ["Part of Tm 5d lies far down, among the s bands, which pull its lower mark down to −12.4 eV, and can pull its centre too, which comes out at −4.13 eV, so neither is given as a value.", "Part of Hf 5d lies far down, among the s bands, which pull its lower mark down to −11.6 eV, and can pull its centre too, which comes out at −4.04 eV, so neither is given as a value.", "Energies are from the valence-band top, and states are counted down to −12 eV, or −17 for Tm 5d, Hf 5d and S 3p. A shell may have gaps between its marks, so its centre is a mean and needn't be a level. Weight in a distant band can pull a mark far out, and the centre too."]}, "run_times": {"this_property": ["Our DFT code, r²SCAN single point with density of states (14 atoms, 5×5×5 k-mesh, 10×10×10 k-mesh for the density of states): 23 s on 16 vCPUs (AMD EPYC)."]}}